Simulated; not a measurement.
{"formula": "MgCdSi2P4", "space_group": "I-4", "property": "point defect", "of": {"defect": "Al on Mg's site"}, "method": {"name": "HSE06 supercell at one k-point, with the atoms held where r²SCAN left them after a search in PBEsol, and corrected for its size", "program": "VASP 6.6.1, with our DFT code for the band gap and the permittivities, and pydefect 0.10.1 for the correction", "known_error": "Twenty donors' levels were 0.13 eV from measured ones on average, but the eight deeper than 0.1 eV were 0.3 off and the worst 1.2."}, "notes": ["Charges from +1 to −1 were calculated, in a supercell of 48 atoms whose images lie 10.4 Å apart. There, at one mean-value k-point, away from Γ, VASP relaxed eight defect structures with PBEsol, and then, with r²SCAN, the best at each charge that the defect held. A relaxation stops, often at its first step in the second functional, once it is predicted to gain under 4 meV more in the first or 8 meV in the second, and that gain is counted. One that runs out of steps may have up to 50 meV left. The size correction (after Kumagai and Oba) uses a static permittivity of 10.9 to 11.1 by axis.", "Only the nearest neighbours are listed, so longer bonds may be left out.", "A shallow level's depth isn't the hybrid's own, since the model takes its mass and permittivity from the study in r²SCAN.", "The remaining notes are on the crystal's structure and ground state.", "The gap in r²SCAN is typically 20 to 30% too narrow, by our tests."], "caution": "Some of these results are doubtful; see the notes after them.", "structure": {"cell": {"a": 5.702, "c": 10.355}, "sites": [["Mg", "2a", 0, 0, 0], ["Cd", "2c", 0, 0.5, 0.25], ["Si", "2b", 0, 0, 0.5], ["Si", "2d", 0, 0.5, 0.75], ["P", "8g", 0.2056, 0.253, 0.6231]], "relaxed_in": "r²SCAN", "starting_structure": "a calculated one from the Open Quantum Materials Database"}, "values": {"host_band_gap_eV": 2.11, "stable_charges": [1, 0], "transition_levels": [{"charges": "+1/0", "above_valence_band_eV": 2.07, "below_conduction_band_eV": 0.04, "kind": "shallow donor"}]}, "ground_state": {"method": "r²SCAN", "program": "our DFT code", "energy_above_hull_meV_per_atom": 0, "magnetic_order": "none"}, "notes_on_the_results": {"notes": ["VASP then ran HSE06 on two of the defect's structures and on the perfect cell, with the atoms held. Those are the states that were stable in r²SCAN or might become so, and the hybrid hasn't tested any other charge. The valence-band top is the perfect cell's highest level, moved by r²SCAN's step from its k-point to the true top, and the gap of 2.1 eV is HSE06's by our DFT code.", "As the Fermi level rises through the gap, the defect's charge goes from +1 to 0. (+1/0) is shallow: no deeper state of its electron was found, and a hydrogen-like model with a calculated band mass of 0.4 free-electron masses binds it by roughly 0.044 eV. No negative state was found to be stable in the gap.", "Counting from the valence-band top, the study from r²SCAN's energies, in the same gap, has (+1/0) shallow, about 0.044 eV from the conduction-band bottom by a hydrogen-like model.", "At a charge of +1, it has 4 P at 2.43 Å, where Mg had 4 P at 2.54 Å.", "At a charge of −1 the extra electrons spread widely from each of the search's usual starting structures that settled in PBEsol, whose conduction band lies too low. So four distorted starting structures were relaxed again at a k-point where that band lies 0.42 eV higher. The lowest structure that kept those electrons localised wasn't the best at that charge back at the usual k-point. A DX centre isn't ruled out."]}, "run_times": {"this_property": ["Our DFT code, r²SCAN single point (8 atoms, 4×4×4 k-mesh): 4 s on 4 vCPUs (AMD EPYC 9R05).", "Our DFT code, HSE06 single point with band energies (8 atoms, 4×4×4 k-mesh, bands at 2 k-points): 31 s on 16 vCPUs (AMD EPYC).", "Our DFT code, r²SCAN single point with band energies (8 atoms, 5×5×5 k-mesh, bands at 4 k-points): 8 s on 4 vCPUs (Intel Xeon 6975P-C).", "Our DFT code, r²SCAN DFPT Γ-point phonons, permittivity and Born charges with their ground state (8 atoms, 5×5×5 k-mesh, further k-points of its own for the field's response): 2.2 min on 4 vCPUs (Intel Xeon Platinum 8488C).", "pydefect, finite-size charge corrections, 10 runs: 2 to 3 s each on 4 vCPUs, summing to 21 s.", "Its runs, timed or not, include those on the perfect crystal, and the semilocal search for the defect's structures."]}}